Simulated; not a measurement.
{"formula": "Rb2NaCeBr6", "space_group": "P2_1/c", "property": "effective masses", "method": {"name": "r²SCAN+U without spin–orbit coupling or phonons, as the bare bands' conductivity masses, averaged over each edge's carriers at 300 K", "program": "The DFT code and BoltzTraP2 26.3.1"}, "notes": ["A carrier's mass is the harmonic mean over directions.", "The distance to the next band is the least at one k-point, among the states within 0.1 eV of the edge.", "A density-of-states mass is that of one band with both spins which would hold as many carriers.", "The moments are held in their order, which a real crystal may have lost at 300 K. Another order, even of nearly the same energy, can halve or double a heavy mass.", "Values are capped at 50 mₑ. A heavier mass is only rough, and the interpolation's noise can make it far too light.", "These masses can depend strongly on the U, and with the same U two codes differed by a quarter in one of our tests. Real carriers in such a crystal may hop as small polarons, which are left out.", "Coordinates of k are in the reciprocal axes of the conventional cell.", "The remaining notes are on the crystal's structure and ground state.", "In our tests on UO₂, CeO₂ and CeF₃, the gap in r²SCAN+U was about 1 to 3 eV too narrow (against the measured gaps in Chen and Kaltsoyannis, J. Phys. Chem. C 126, 11426, 2022; Lukens et al., Chemical Science, 2023; and Itoh et al., Journal of Luminescence, 2009).", "r²SCAN+U can choose the wrong magnetic order, or give one to a crystal that really has none."], "caution": "Some of these results are doubtful; see the notes after them.", "structure": {"cell": {"a": 7.828, "b": 8.238, "c": 13.672, "beta": 124.34}, "sites": [["Rb", "4e", 0.2254, 0.0718, 0.7489], ["Na", "2a", 0, 0, 0], ["Ce", "2d", 0.5, 0, 0.5], ["Br", "4e", 0.1515, 0.1965, 0.4538], ["Br", "4e", 0.2612, 0.7035, 0.4542], ["Br", "4e", 0.3416, 0.0203, 0.2502]], "relaxed_in": "r²SCAN+U (U = 1 eV on Ce)", "starting_structure": "a calculated one from the Alexandria database"}, "values": {"electron_mass_mₑ": "over 50", "electron_masses_by_direction_mₑ": {"along b": "over 50", "at 11° from the normal to the ab plane": "over 50", "at 11° from a": "over 50"}, "electron_density_of_states_mass_mₑ": 23, "effective_density_of_conduction_states_at_300_K_per_cm3": 2.8e+21, "conduction_bottom_at": "zone-boundary point k = (0, 0.5, 0.5)", "distance_to_the_next_conduction_band_of_its_spin_eV": 0.0, "distance_to_the_conduction_bottom_of_the_other_spin_eV": 0.87, "hole_mass_mₑ": "over 50", "hole_masses_by_direction_mₑ": {"at 20° from a": "over 50", "across that direction": "over 50"}, "hole_density_of_states_mass_mₑ": 22, "effective_density_of_valence_states_at_300_K_per_cm3": 2.7e+21, "valence_top_at": "Γ", "distance_to_the_next_valence_band_of_its_spin_eV": 0.0, "distance_to_the_valence_top_of_the_other_spin_eV": 1.55}, "ground_state": {"method": "r²SCAN+U", "program": "dft", "energy_above_hull_meV_per_atom": 15, "magnetic_order": "ferromagnetic", "kind_of_order_is_decided_in_this_method": false}, "notes_on_the_results": {"notes": ["Electrons, whose edge lies at the zone-boundary point k = (0, 0.5, 0.5): 140 mₑ along b, 210 at 11° from the normal to the ab plane and 250 at 11° from a, with a harmonic mean of 190. Their density-of-states mass, that of one band with both spins which would hold as many carriers as all their valleys do, is 23.3 mₑ. Two bands of one spin meet at the edge, to within 5 meV. The other spin's edge lies about 0.87 eV higher.", "The valence band comes within 0.02 eV of its top at the zone-boundary point k = (0, 0.5, 0.5) too.", "Holes, whose edge lies at Γ: 99000 mₑ at 20° from a and over 100000 across that direction, with a harmonic mean of over 100000. Their band comes within 0.02 eV of that edge at the zone-boundary point k = (0, 0.5, 0.5), where the gap counts as direct. Their density-of-states mass, that of one band with both spins which would hold as many carriers as all their valleys do, is 22.5 mₑ. Two bands of one spin meet at the edge, to within 5 meV. The other spin's edge lies about 1.55 eV lower.", "HSE06 puts the conduction bottom at zone-boundary point k = (0.5, 0, 0), so the electrons' masses may differ from these.", "HSE06 puts the valence top at zone-boundary point k = (0.5, 0, 0), so the holes' masses may differ from these.", "The gap of these bands, 2.14 eV, is well under HSE06's, 4.83, so their edges may be other states than the real ones, or have other shapes.", "The conduction band may be cerium's 4f, which r²SCAN misplaces.", "A check of the slopes at some points suggests that the interpolation makes the electrons about 10% too heavy.", "The remaining notes are on the crystal's structure and ground state.", "The magnetic order is undecided, since the lowest states are too close to rank with confidence. The spins lie 7.8 Å or more apart and hardly couple, so they would be paramagnetic at all but the lowest temperatures."], "on_the_method": {"known_error": "We have no test on magnets or on bands as narrow as its electrons' and holes', whose masses depend strongly on the functional and the U, and whose real carriers often hop as small polarons."}}, "run_times": {"this_property": ["r²SCAN+U single point with band energies, 4 runs (20 atoms, 60 k-points, spin-polarised): from 55 s (bands at 40 k-points) to 7.6 min (bands at 320 k-points) on 16 vCPUs, summing to 17 min.", "BoltzTraP2, band interpolation and Boltzmann transport (20 atoms, 8 bands, 25 irreducible k-points): 4 s on 4 vCPUs (AMD EPYC).", "Together these used 4.6 vCPU-hours."]}}